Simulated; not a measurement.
{"formula": "Sc4Zr3TaN8", "space_group": "R-3m", "property": "Bader charges", "method": {"name": "r²SCAN, with Bader's analysis of the density", "program": "our DFT code", "known_error": "In our tests on over 100 crystals, our DFT code's and VASP's mean charges of an element differed by 0.01 e in the median, and by about 0.3 e at most, in perchlorates, where our DFT code's match a calculation with all the electrons."}, "notes": ["A Bader charge is not an oxidation state: in a salt it's usually smaller, and in an alloy it also counts how the atoms share the space.", "Our own script averages the atoms' charges, and gives any maximum of the density on a bond between two like atoms of a non-metal or metalloid to those atoms.", "Electrons between the atoms, as in an electride, count as an atom's unless the density has a maximum there.", "The values leave out spin–orbit coupling."], "values": {"mean_charges_e": {"Sc": 1.79, "Zr": 2.06, "Ta": 2.11, "N": -1.93}, "mean_basin_volumes_Å3": {"Sc": 8.8, "Zr": 11.1, "Ta": 11.4, "N": 12.9}}, "structure": {"cell": {"a": 6.369, "c": 15.674}, "sites": [["Sc", "3a", 0, 0, 0], ["Sc", "9e", 0.5, 0, 0], ["Zr", "9d", 0.5, 0, 0.5], ["Ta", "3b", 0, 0, 0.5], ["N", "6c", 0, 0, 0.2505], ["N", "18h", 0.1631, 0.8369, 0.5825]], "relaxed_in": "r²SCAN", "starting_structure": "a calculated one from the Alexandria database"}, "ground_state": {"method": "r²SCAN", "program": "our DFT code", "energy_above_hull_meV_per_atom": 49, "magnetic_order": "none"}, "run_times": {"this_property": ["Our DFT code, r²SCAN single point with Bader charges (16 atoms, 11×11×11 k-mesh): 16 s on 16 vCPUs (AMD EPYC)."]}}